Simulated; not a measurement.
{"formula": "BaHfS3", "space_group": "Pnma", "property": "dielectric response", "method": {"name": "r²SCAN perturbation theory, at 0 K", "program": "dft", "known_error": "In our tests against measurements, in r²SCAN, electronic permittivities over 5, in transition metals' compounds, were typically 16% too high (12 crystals), and static ones over 40 were from 6 to 130% too high, the largest worst (8, mostly measured at room temperature)."}, "notes": ["The indices and the reflectance, at normal incidence, hold well below the gap and above the vibrations, and the polarisability is by Clausius and Mossotti's relation. A single permittivity is a mean over directions, and the single index and the reflectance follow from the mean electronic permittivity. The principal indices are listed lowest first, and the birefringence is their spread.", "Tensors have x along a and y in the plane of a and b, and a Born tensor is that of the atom at its site's listed position, with a row for each direction of the field. An element's sites are numbered in the structure's order.", "The listed frequencies are harmonic, at Γ and transverse, with each degenerate set given once. Stability away from Γ wasn't calculated.", "The values leave out spin–orbit coupling.", "The remaining notes are on the crystal's structure and ground state.", "The gap in r²SCAN is typically 20 to 30% too narrow, by our tests.", "With spin–orbit coupling a gap in r²SCAN is usually too narrow, so it needn't be nearer the real one than the gap without."], "caution": "Some of these results are doubtful; see the notes after them.", "structure": {"cell": {"a": 7.059, "b": 9.96, "c": 7.012}, "sites": [["Ba", "4c", 0.0412, 0.25, 0.4917], ["Hf", "4a", 0, 0, 0], ["S", "4c", 0.4961, 0.25, 0.5591], ["S", "8d", 0.2144, 0.5308, 0.7147]], "relaxed_in": "r²SCAN", "starting_structure": "a calculated one from the Materials Project"}, "values": {"static_permittivity": 48.5, "electronic_permittivity": 7.61, "ionic_permittivity": 40.8, "refractive_index": 2.76, "principal_refractive_indices": [2.75, 2.762, 2.764], "birefringence": 0.015, "reflectance_below_the_gap": 0.219, "electronic_polarisability_Å3_per_formula_unit": 20.2, "static_permittivity_tensor": [[47.1, 0, 0], [0, 49.2, 0], [0, 0, 49.0]], "electronic_permittivity_tensor": [[7.63, 0, 0], [0, 7.64, 0], [0, 0, 7.56]], "born_charges_e": [{"site": "Ba", "mean": 2.73, "tensor": [[2.7, 0, 0.19], [0, 2.72, 0], [0.2, 0, 2.75]]}, {"site": "Hf", "mean": 7.12, "tensor": [[7.11, -0.01, -0.48], [0, 7.2, -0.61], [0.6, 0.77, 7.06]]}, {"site": "S1", "mean": -3.29, "tensor": [[-1.92, 0, -0.14], [0, -5.82, 0], [0, 0, -2.12]]}, {"site": "S2", "mean": -3.28, "tensor": [[-3.95, 0.05, 1.9], [0.06, -2.05, 0], [1.84, -0.05, -3.85]]}], "infrared_active_frequencies_cm-1": [48, 61, 64, 65, 69, 70, 114, 114, 116, 128, 133, 134, 145, 149, 153, 166, 167, 177, 188, 197, 221, 291, 297, 305, 305], "permittivity_that_each_adds": [2.05, 0.03, 5.0, 0.0, 3.83, 2.43, 6.73, 7.12, 7.03, 0.91, 0.8, 0.14, 0.45, 0.05, 0.26, 0.56, 0.34, 0.34, 0.1, 0.02, 0.05, 0.06, 0.92, 0.83, 0.78], "other_optical_frequencies_cm-1": [47, 55, 57, 60, 64, 77, 78, 79, 81, 88, 96, 111, 120, 140, 147, 165, 169, 169, 179, 179, 210, 216, 221, 229, 293, 298, 298, 298, 310, 399, 415, 434], "highest_polar_longitudinal_frequency_cm-1": 384}, "ground_state": {"method": "r²SCAN", "program": "dft", "energy_above_hull_meV_per_atom": 0, "magnetic_order": "none"}, "notes_on_the_results": {"notes": ["The k-mesh may be coarse for the vibrations. It wasn't refined further, since a small error in their forces would change the static permittivity by under 4%.", "Of the 40.8 that the ions add to the mean permittivity, 7.12 comes from the vibration at 114 cm⁻¹ (kinetic energy 78% S and 17% Ba), 7.03 from that at 116 cm⁻¹ (66% S and 25% Ba) and 6.73 from that at 114 cm⁻¹ (65% S, 23% Ba and 12% Hf). The lowest vibration that adds 0.1 or more is at 48 cm⁻¹ (88% Hf), and adds 2.05. The polar vibrations' mean frequency, weighted by what each adds and taken over inverse squares, is 88 cm⁻¹.", "The lowest optical vibration's kinetic energy is 77% Hf and 14% Ba, and the highest one's 100% S.", "The structure's symmetry forbids piezoelectricity.", "The remaining notes are on the crystal's structure and ground state.", "Learned potentials relaxed some other structures of this formula and put them higher, and DFT didn't calculate them, so one may still be lower."]}, "run_times": {"this_property": ["r²SCAN DFPT Γ-point phonons, permittivity and Born charges with their ground state (20 atoms, 36 k-points, further k-points of its own for the field's response): 2.9 min on 16 vCPUs (AMD EPYC)."]}}